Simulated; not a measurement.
{"formula": "Cd2TeSe", "space_group": "P-4m2", "property": "relaxed structure and formation energy", "method": {"name": "r²SCAN+rVV10", "program": "dft", "known_error": "On compounds with a large volume per atom in our tests, it missed measured formation enthalpies by 0.06 eV per atom and volumes by 1.7% on average. Its competing phases and elements may have used any of our builds. Put on one zero, their energies agreed within 0.13 meV per atom in nine of ten, but about one magnetic run in fifty ended in another state."}, "notes": ["A learned potential took the relaxation's first steps, and DFT finished it. No distortion of lower symmetry was looked for, except any that an order of spins or orbitals brings, so the crystal may be unstable against one.", "The values with spin–orbit coupling rest on a further run, with no atom moved. All the others leave it out.", "The hull is built from a list of measured and predicted phases of these elements, in the same method. Most of those were relaxed by a learned potential and then loosely by DFT, which in a few left the potential's cell as it was.", "The formation energy is relative to hcp Cd, trigonal Te and trigonal Se.", "The relaxed crystal is itself among the listed phases, one from the Materials Project.", "Without spin–orbit coupling, a narrow gap in r²SCAN+rVV10 of a compound of Sb, Te, Hg or Tl can be too wide as well as too narrow.", "With spin–orbit coupling a gap in r²SCAN+rVV10 is usually too narrow, so it needn't be nearer the real one than the gap without."], "caution": "Some of these results are doubtful; see the notes after them.", "values": {"formation_energy_eV_per_atom": -0.607, "energy_above_hull_meV_per_atom": 15, "cohesive_energy_eV_per_atom": 2.57, "band_gap_eV": 0.92, "gap_is_direct": true, "least_direct_gap_eV": 0.92, "density_g_per_cm3": 5.71, "volume_Å3_per_atom": 31.39, "magnetic_order": "none", "formation_energy_with_spin_orbit_eV_per_atom": -0.602, "band_gap_with_spin_orbit_eV": 0.7, "least_direct_gap_with_spin_orbit_eV": 0.7, "dimensions_of_bonding": 3, "is_polar": false, "nearest_neighbours_Å": {"Cd–Se": 2.67, "Cd–Te": 2.8}, "neighbours": {"Cd": "2 Se at 2.67 Å and 2 Te at 2.80 Å [CdSe₂Te₂ tetrahedron, angles 106 to 114°]", "Te": "4 Cd at 2.80 Å", "Se": "4 Cd at 2.67 Å"}, "lowest_mixture_of_other_formulas": [{"formula": "CdSe", "space_group": "P6_3mc", "share_of_atoms": 0.5, "formation_energy_eV_per_atom": -0.726, "structure_is_from": "the Materials Project"}, {"formula": "CdTe", "space_group": "F-43m", "share_of_atoms": 0.5, "formation_energy_eV_per_atom": -0.517, "structure_is_from": "the Materials Project"}], "energy_above_that_mixture_meV_per_atom": 15}, "structure": {"cell": {"a": 4.47, "c": 6.284}, "sites": [["Cd", "2g", 0, 0.5, 0.2679], ["Te", "1a", 0, 0, 0], ["Se", "1c", 0.5, 0.5, 0.5]], "relaxed_in": "r²SCAN+rVV10", "before_relaxation": {"source": "a calculated one from the Materials Project", "space_group": "P-4m2", "cell": {"a": 4.5, "c": 6.326}, "sites": [["Cd", "2g", 0, 0.5, 0.2677], ["Te", "1a", 0, 0, 0], ["Se", "1c", 0.5, 0.5, 0.5]]}}, "notes_on_the_results": {"notes": ["Through its 2 Te and 2 Se, Cd shares corners with 12 Cd (Cd–Se/Te–Cd 106 to 114°).", "Another structure of this formula, one from the Materials Project in space group R3m, lies 5 meV per atom above the crystal, which counts as a tie, and has nearly the same volume.", "No moments survive from a start with parallel spins.", "The band gap is direct, at Γ."]}, "run_times": {"relaxation_and_ground_state": ["r²SCAN+rVV10 single point, 4 runs (4 atoms): from 5 s (96 k-points) to 7 s (294 k-points) on 4 vCPUs, summing to 26 s.", "r²SCAN+rVV10 relaxation (4 atoms, 150 k-points, 4 steps): 6 s on 4 vCPUs (AMD EPYC 9R45).", "r²SCAN+rVV10 single point with band energies, 2 runs (4 atoms, 245 k-points): 4 s (bands at 3 k-points) and 15 s (bands at 100 k-points) on 4 vCPUs.", "r²SCAN+rVV10+SOC single point with band energies, 2 runs (4 atoms, 96 k-points): 14 s (with a search for the band edges over many further k-points) and 16 s (bands at 9 k-points) on 4 vCPUs (Intel Xeon).", "Together these used 5.4 vCPU-minutes."]}}